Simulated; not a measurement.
{"formula": "Bi3Se3S", "space_group": "P2_1/m", "property": "plasma frequency and Fermi velocity", "method": {"name": "r²SCAN+rVV10", "program": "The DFT code and BoltzTraP2 26.3.1", "known_error": "In our tests on 28 metals, its plasma frequencies missed the measured ones by 13% in the median and were mostly too high, most of all in the magnets Fe and FeSn, at 1.7 and 2.6 times the measured."}, "notes": ["BoltzTraP2 interpolated the bands from 1080 irreducible k-points. The sums over the Fermi surface are at 300 K, without spin–orbit coupling. The plasma frequency is Drude's, unscreened. All electrons are taken to have one mean free path λ, which isn't calculated. Correlations that make electrons heavier are left out."], "caution": "The crystal's structure or ground state is in some doubt; see the notes after the results.", "values": {"plasma_frequency_eV": 3.62, "rms_fermi_velocity_1e5_m_per_s": 6.31, "resistivity_times_mean_free_path_1e-16_ohm_m2": 26.1, "lowest_plasma_frequency_eV": 1.74, "highest_plasma_frequency_eV": 4.85, "resistivity_times_mean_free_path_along_best_axis_1e-16_ohm_m2": 16.2, "resistivity_times_mean_free_path_along_worst_axis_1e-16_ohm_m2": 82.5}, "structure": {"cell": {"a": 7.883, "b": 4.38, "c": 11.568, "beta": 84.09}, "sites": [["Bi", "2e", 0.0606, 0.25, 0.1376], ["Bi", "2e", 0.2425, 0.25, 0.5963], ["Bi", "2e", 0.569, 0.25, 0.1375], ["Se", "2e", 0.0186, 0.25, 0.3715], ["Se", "2e", 0.5171, 0.25, 0.3773], ["Se", "2e", 0.6953, 0.25, 0.877], ["S", "2e", 0.204, 0.25, 0.8439]], "relaxed_in": "r²SCAN+rVV10", "starting_structure": "a calculated one from the Alexandria database"}, "ground_state": {"method": "r²SCAN+rVV10", "program": "dft", "energy_above_hull_meV_per_atom": 101, "magnetic_order": "none"}, "notes_on_the_results": {"notes": ["The plasma frequency is 4.85 eV along b, 3.56 along a and 1.74 normal to the ab plane, with a root mean square of 3.62. On their own k-mesh, these sums have 0.36 states per eV and atom at the Fermi level.", "The resistivity times λ is 16.2 × 10⁻¹⁶ Ω m² along b, 24.3 at 2° from a and 82.5 at 2° from the normal to the ab plane, with a harmonic mean of 26.1.", "The remaining notes are on the crystal's structure and ground state.", "The crystal's relaxation moved far from the starting structure.", "Started from a learned potential's guess instead, DFT relaxes the crystal into another form, with space group P2_1/m and 28.84 Å³ per atom, which is 4 meV per atom lower."]}, "run_times": {"this_property": ["r²SCAN+rVV10 single point with band energies, 7 runs (14 atoms, 120 k-points): from 15 s (bands at 63 k-points) to 68 s (bands at 1,080 k-points) on 16 vCPUs, summing to 4.4 min.", "BoltzTraP2, band interpolation and Boltzmann transport, 4 runs (14 atoms, 5 bands): from 3 s (63 irreducible k-points) to 6 s (1,080 irreducible k-points) on 4 vCPUs (AMD EPYC), summing to 16 s.", "Together these used 71 vCPU-minutes."]}}